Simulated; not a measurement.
{"property": "hyperfine couplings of a paramagnetic defect, as ESR and ENDOR would see them", "host": "polar orthorhombic HfO₂", "formula": "HfO2", "defect": "Sc on a site of Hf next to Ta on a site of Hf", "symbol": "Sc_Hf–Ta_Hf", "charge": 1, "spin_S": "1/2", "method": "Every coupling is calculated by DFT, and not measured, in the plane-wave PAW program VASP 6.6.1 (a patched build), with the tensors as in Szász, Hornos, Marsman and Gali (Phys. Rev. B 88, 075202). Each is under its method's name: the screened hybrid HSE06; DD-PBE0, an unscreened hybrid with a share of 1/ε∞ = 0.212 of exact exchange (with ε∞ from r²SCAN in our DFT code); the meta-GGA r²SCAN; or the GGA PBEsol. With less exact exchange a trapped carrier tends to spread further. The cell has 144 sites, on r²SCAN's lattice from our DFT code, with the Γ point alone, a cutoff of 400 eV and the PAW files Hf_sv, O, Sc_sv and Ta_sv_GW. The starting structure and the spin came from an earlier search over sites, shapes and spins, in r²SCAN and HSE06 in our DFT code. HSE06 relaxed it at that spin, aiming at forces under 0.05 eV/Å. Each method was then made self-consistent at that one structure and spin, from HSE06's orbitals. The contact term includes VASP's perturbative term for the core's polarisation at O and Sc, which VASP finds with a GGA's potential in every method. It leaves out the frozen core's polarisation at Hf and Ta. No quadrupole coupling is given for Ta and Hf, as the field gradient there depends too much on the PAW file or on spin–orbit coupling. The calculation is scalar-relativistic, with no spin–orbit coupling, and so has no g shift and no orbital term. It has no vibrations either. Nuclear spins, moments and abundances are from EasySpin's table, after Stone (IAEA INDC(NDS)-0658 and 0650).", "lab_check": "For nuclei other than transition-metal guests' own, the method passed its check against 73 measured couplings of 45 centres: HSE06's median error in a coupling's size was 7%, with 65 within 30%. DD-PBE0's was 7%, r²SCAN's 10% and PBEsol's 19%. HSE06's median error in 16 measured quadrupole couplings' sizes was 8%, and 58 of 71 centres had the point group of their source's model. Signs weren't checked, and many of the measured values were read from abstracts or from others' tables. Another 8 measured centres have no finished calculation.", "known_error": "In tests in HSE06 on a few centres, the largest coupling of the atom with the most spin changed by up to 7% in a cell twice as large (5 centres, in SiC, AlN, Si₃N₄ and HfO₂), by up to 3% with a higher cutoff and finer grids (9 centres), and by under 1% when relaxed further (10). In the first two of those tests, weaker couplings changed by up to 11% and 6%. All of those were at the Γ point. For five more centres in smaller cells of InGaZnO₄, In₂O₃ and ZnO, three of them at a mean-value point, the higher cutoff and finer grids changed none by over 4%. In narrower gaps the spin reaches further, and the errors are larger: for Se⁺ in Si, in PBEsol, 512 sites on a mesh changed the nearest Si's coupling by about 20%, and a weaker one by over a factor of two. Each PAW file was tested on a few small radicals or free ions, against all-electron X2C in PySCF in the same functional, with the coupling's operator by our own code. Each isotope below has VASP's error in a for the worst test with s-like spin, and for the worst with pure p or d spin, whose a comes from polarisation alone, where there was such a test. Those errors are percentages of the all-electron HSE06 value, and a positive one lies on the side away from zero. With p or d spin, much of r²SCAN's and PBEsol's difference from HSE06 in a is this error in the core's treatment, so b and the atoms' spins compare the functionals more fairly. The field gradients weren't tested in that way. Quadrupole couplings of B, Zn, Ga, Ge and In may be somewhat off. Searching 61 defects again, with three times the random moves, found a lower state at 7 of their 183 stable charges (4%).", "definitions": "Couplings are for H = S·A·I, with the state's whole spin S, and include the sign of the isotope's magnetic moment. The isotropic part a is the contact term. The axial part b is half of the dipolar principal value of largest size, so an axial tensor has a + 2b along its axis and a − b across it. At g = 2, 28.0 MHz splits a line by 1 mT. Vzz is the electric field gradient's principal value of largest size, and η is |Vxx − Vyy|/|Vzz|. In the methods other than HSE06, b and Vzz are from the principal values whose axes lie nearest to HSE06's. An atom's spin is the net spin, in electrons, of all the space that is nearer to it than to any other atom, so a vacancy's is shared among its neighbours. The parts by angular momentum are those within its PAW sphere, which misses much of a diffuse orbital and can take in some of a neighbour's. Places are in Å from the defect's middle. They and the axes are in the Cartesian frame of the primitive cell below. A small v is a vacancy.", "notes": ["No a is given in r²SCAN for Ta. In the other methods it may be well off too, through the PAW file. ", "In the search for starts this host's cell held electrons even around isovalent Zr, so a weakly held electron may be partly the host's own."], "structure_in_HSE06": {"in_words": "One Sc lies on a 7-fold site of Hf, with 7 O at 2.10 to 2.30 Å. One Ta lies on a 7-fold site of Hf, with 7 O at 1.89 to 2.21 Å. Those two atoms are 3.78 Å apart.", "atoms_as_element_x_y_z_spin": ["Sc 0.20 -1.40 -1.25 -0.01", "Ta -0.20 1.40 1.25 0.00", "O 0.66 -0.16 0.63 0.01", "O -0.69 0.45 2.99 0.00", "O 1.13 2.36 2.48 0.00", "O -1.90 0.47 0.60 0.00", "O -1.17 2.71 0.00 0.00", "O -1.25 -2.25 0.01 0.00", "O 1.25 -2.69 -2.56 0.00", "O 1.40 -2.60 0.02 0.00", "O 1.85 -0.26 -2.00 0.04", "O -0.75 0.36 -2.02 0.82", "O -1.43 2.76 2.48 0.00", "O 1.35 2.36 0.01 0.00", "O -1.43 -2.27 -2.57 0.02"]}, "spin_on_all_atoms_by_element": {"HSE06": {"Hf": -0.03, "O": 1.04, "Sc": -0.01, "Ta": 0.0}, "DD-PBE0": {"Hf": -0.03, "O": 1.04, "Sc": -0.01, "Ta": 0.0}, "r²SCAN": {"Hf": -0.03, "O": 1.04, "Sc": -0.01, "Ta": 0.0}, "PBEsol": {"Hf": -0.03, "O": 1.04, "Sc": -0.01, "Ta": 0.0}}, "isotopes": {"⁴⁵Sc": {"I": "7/2", "γ/2π_MHz/T": 10.359, "Q_barn": -0.22, "natural_abundance_percent": 100.0, "tests_on_radicals": {"with pure d spin": {"all_electron_a_in_HSE06_MHz": -230, "VASP's_error_percent": {"HSE06": 3, "r²SCAN": -24, "PBEsol": 4}}, "with s-like spin": {"all_electron_a_in_HSE06_MHz": 1569, "VASP's_error_percent": {"HSE06": -4, "r²SCAN": 1, "PBEsol": -4}}, "VASP's_error_in_b_in_HSE06_percent": 13}}, "¹⁸¹Ta": {"I": "7/2", "γ/2π_MHz/T": 5.163, "Q_barn": 3.17, "natural_abundance_percent": 99.988, "tests_on_radicals": {"with pure d spin": {"all_electron_a_in_HSE06_MHz": -978, "VASP's_error_percent": {"HSE06": 28, "r²SCAN": 41, "PBEsol": 19}}}}, "¹⁷O": {"I": "5/2", "γ/2π_MHz/T": -5.774, "Q_barn": -0.0256, "natural_abundance_percent": 0.038, "tests_on_radicals": {"with s-like spin": {"all_electron_a_in_HSE06_MHz": -275, "VASP's_error_percent": {"HSE06": 3, "r²SCAN": 15, "PBEsol": 6}}, "with pure p spin": {"all_electron_a_in_HSE06_MHz": -58.8, "VASP's_error_percent": {"HSE06": 5, "r²SCAN": 69, "PBEsol": 19}}, "VASP's_error_in_b_in_HSE06_percent": 2}}, "¹⁷⁷Hf": {"I": "7/2", "γ/2π_MHz/T": 1.728, "Q_barn": 3.37, "natural_abundance_percent": 18.6, "tests_on_radicals": {"with pure d spin": "none", "with s-like spin": {"all_electron_a_in_HSE06_MHz": 511, "VASP's_error_percent": {"HSE06": 10, "r²SCAN": 10, "PBEsol": 12}}, "VASP's_error_in_b_in_HSE06_percent": -7}}}, "about_the_shells": "No symmetry was imposed on the runs. The approximate point group has those of the crystal's operations that keep the nearby atoms within 0.07 Å (0.2 Å in a flexible network, if its bonds match), and the main spins and their couplings within 15%, in HSE06 or on a mesh if one was run. Spins and tensors are averaged over it, since the supercell and its k-point often have less symmetry than the defect. Where they split like nuclei by more than that, the group found is too low. A shell is the nuclei of one element that lie about as far from the defect's middle and whose principal values match within about 5% of the largest, by symmetry or by chance. Its values are their mean, and its place, neighbours and axis are those of one of them. Only the defect's own atoms, those with the most spin and the most strongly coupled are given, and none that lies nearly as close to the defect's image in the next cell. The values are for one frozen structure, whose spin can be gathered on fewer atoms than ESR finds. A real centre that hops or tunnels between like distortions shows their average, and one on another of the host's sites may differ.", "approximate_point_group": "C1", "shells": [{"nucleus": "⁴⁵Sc", "count": 1, "role": "the defect's own", "place_Å": "0.20 -1.40 -1.25", "from_the_nearest_atom_with_the_most_spin_Å": 2.15, "neighbours": "7 O at 2.10 to 2.30 Å", "spin_on_each_atom": {"HSE06": -0.011, "DD-PBE0": -0.011, "r²SCAN": -0.013, "PBEsol": -0.01}, "spin_in_its_sphere_in_HSE06": {"s": -0.002, "p": -0.002, "d": -0.011}, "isotropic_a_MHz": {"HSE06": -15.1, "DD-PBE0": -14.5, "r²SCAN": -17.0, "PBEsol": -10.5}, "core's_part_of_a_in_HSE06_MHz": 1.53, "axial_b_MHz": {"HSE06": -0.34, "DD-PBE0": -0.36, "r²SCAN": -0.35, "PBEsol": -0.39}, "principal_values_in_HSE06_MHz": [-15.7, -14.9, -14.5], "axis_of_b_in_HSE06": "0.92 0.27 0.30", "quadrupole_coupling_eQVzz/h_MHz": {"HSE06": -17.9, "DD-PBE0": -18.0, "r²SCAN": -18.7, "PBEsol": -18.8}, "η_in_HSE06": 0.53}, {"nucleus": "¹⁸¹Ta", "count": 1, "role": "the defect's own", "place_Å": "-0.20 1.40 1.25", "from_the_nearest_atom_with_the_most_spin_Å": 3.48, "neighbours": "7 O at 1.89 to 2.21 Å", "spin_on_each_atom": {"HSE06": -0.001, "DD-PBE0": -0.001, "r²SCAN": -0.001, "PBEsol": -0.001}, "spin_in_its_sphere_in_HSE06": {"d": -0.001}, "isotropic_a_MHz": {"HSE06": -0.94, "DD-PBE0": -0.99, "PBEsol": -1.93}, "axial_b_MHz": {"HSE06": 0.13, "DD-PBE0": 0.13, "r²SCAN": 0.12, "PBEsol": 0.13}, "principal_values_in_HSE06_MHz": [-1.12, -1.01, -0.68], "axis_of_b_in_HSE06": "0.36 0.43 0.83"}, {"nucleus": "¹⁷O", "count": 1, "role": "the one with the most spin in HSE06", "place_Å": "-0.75 0.36 -2.02", "neighbours": "1 Sc at 2.15 Å and 2 Hf at 2.24 Å", "spin_on_each_atom": {"HSE06": 0.816, "DD-PBE0": 0.793, "r²SCAN": 0.711, "PBEsol": 0.541}, "spin_in_its_sphere_in_HSE06": {"s": 0.012, "p": 0.66}, "isotropic_a_MHz": {"HSE06": -47.6, "DD-PBE0": -44.0, "r²SCAN": -87.3, "PBEsol": -21.8}, "core's_part_of_a_in_HSE06_MHz": 104, "axial_b_MHz": {"HSE06": -122, "DD-PBE0": -120, "r²SCAN": -108, "PBEsol": -80.3}, "principal_values_in_HSE06_MHz": [-292, 75.3, 74.3], "axis_of_b_in_HSE06": "0.75 0.54 0.37", "quadrupole_coupling_eQVzz/h_MHz": {"HSE06": -13.8, "DD-PBE0": -13.4, "r²SCAN": -11.7, "PBEsol": -8.0}, "η_in_HSE06": 0.06}, {"nucleus": "¹⁷O", "count": 1, "place_Å": "-3.25 -0.25 -1.99", "from_the_nearest_atom_with_the_most_spin_Å": 2.57, "neighbours": "3 Hf at 2.01 to 2.23 Å", "spin_on_each_atom": {"HSE06": 0.083, "DD-PBE0": 0.09, "r²SCAN": 0.106, "PBEsol": 0.12}, "spin_in_its_sphere_in_HSE06": {"s": 0.002, "p": 0.075}, "isotropic_a_MHz": {"HSE06": -13.8, "DD-PBE0": -13.0, "r²SCAN": -18.3, "PBEsol": -8.84}, "core's_part_of_a_in_HSE06_MHz": 12.2, "axial_b_MHz": {"HSE06": -14.5, "DD-PBE0": -15.5, "r²SCAN": -17.9, "PBEsol": -18.9}, "principal_values_in_HSE06_MHz": [-42.8, 0.83, 0.55], "axis_of_b_in_HSE06": "1.00 -0.02 0.00", "quadrupole_coupling_eQVzz/h_MHz": {"HSE06": 2.04, "DD-PBE0": 2.02, "r²SCAN": 1.95, "PBEsol": 1.82}, "η_in_HSE06": 0.68}, {"nucleus": "¹⁷O", "count": 1, "place_Å": "1.85 -0.26 -2.00", "from_the_nearest_atom_with_the_most_spin_Å": 2.67, "neighbours": "2 Hf at 2.02 to 2.12 Å and 1 Sc at 2.14 Å", "spin_on_each_atom": {"HSE06": 0.042, "DD-PBE0": 0.047, "r²SCAN": 0.07, "PBEsol": 0.093}, "spin_in_its_sphere_in_HSE06": {"s": 0.001, "p": 0.038}, "isotropic_a_MHz": {"HSE06": -6.44, "DD-PBE0": -6.28, "r²SCAN": -10.5, "PBEsol": -5.41}, "core's_part_of_a_in_HSE06_MHz": 6.14, "axial_b_MHz": {"HSE06": -7.48, "DD-PBE0": -8.34, "r²SCAN": -11.6, "PBEsol": -14.5}, "principal_values_in_HSE06_MHz": [-21.4, 1.15, 0.93], "axis_of_b_in_HSE06": "0.91 -0.41 0.06", "quadrupole_coupling_eQVzz/h_MHz": {"HSE06": -1.12, "DD-PBE0": -1.07, "r²SCAN": -0.91, "PBEsol": -0.73}, "η_in_HSE06": 0.92}, {"nucleus": "¹⁷⁷Hf", "count": 1, "place_Å": "-2.53 1.48 -1.24", "from_the_nearest_atom_with_the_most_spin_Å": 2.24, "neighbours": "7 O at 2.01 to 2.24 Å", "spin_on_each_atom": {"HSE06": -0.012, "DD-PBE0": -0.012, "r²SCAN": -0.012, "PBEsol": -0.009}, "spin_in_its_sphere_in_HSE06": {"p": -0.001, "d": -0.012}, "isotropic_a_MHz": {"HSE06": -15.3, "DD-PBE0": -15.0, "r²SCAN": -15.1, "PBEsol": -11.7}, "axial_b_MHz": {"HSE06": -0.7, "DD-PBE0": -0.67, "r²SCAN": -0.59, "PBEsol": -0.35}, "principal_values_in_HSE06_MHz": [-16.8, -15.2, -14.1], "axis_of_b_in_HSE06": "0.73 -0.63 -0.25"}, {"nucleus": "¹⁷⁷Hf", "count": 1, "place_Å": "-0.17 1.46 -3.88", "from_the_nearest_atom_with_the_most_spin_Å": 2.24, "neighbours": "7 O at 2.03 to 2.26 Å", "spin_on_each_atom": {"HSE06": -0.01, "DD-PBE0": -0.009, "r²SCAN": -0.01, "PBEsol": -0.007}, "spin_in_its_sphere_in_HSE06": {"d": -0.01}, "isotropic_a_MHz": {"HSE06": -14.9, "DD-PBE0": -14.4, "r²SCAN": -14.2, "PBEsol": -10.9}, "axial_b_MHz": {"HSE06": 0.3, "DD-PBE0": 0.27, "r²SCAN": 0.23, "PBEsol": -0.03}, "principal_values_in_HSE06_MHz": [-15.3, -15.1, -14.3], "axis_of_b_in_HSE06": "-0.39 0.85 0.36"}, {"nucleus": "¹⁷O", "count": 1, "place_Å": "-1.92 0.43 -4.50", "from_the_nearest_atom_with_the_most_spin_Å": 2.75, "neighbours": "3 Hf at 2.04 to 2.15 Å", "spin_on_each_atom": {"HSE06": 0.024, "DD-PBE0": 0.025, "r²SCAN": 0.028, "PBEsol": 0.029}, "spin_in_its_sphere_in_HSE06": {"s": 0.001, "p": 0.023}, "isotropic_a_MHz": {"HSE06": -5.08, "DD-PBE0": -4.8, "r²SCAN": -5.71, "PBEsol": -3.38}, "core's_part_of_a_in_HSE06_MHz": 3.65, "axial_b_MHz": {"HSE06": -4.64, "DD-PBE0": -4.79, "r²SCAN": -5.05, "PBEsol": -4.76}, "principal_values_in_HSE06_MHz": [-14.4, -0.49, -0.39], "axis_of_b_in_HSE06": "0.37 0.04 0.93", "quadrupole_coupling_eQVzz/h_MHz": {"HSE06": 2.34, "DD-PBE0": 2.3, "r²SCAN": 2.19, "PBEsol": 1.98}, "η_in_HSE06": 0.68}], "agreement_between_methods": {"about": "Each is against HSE06. The overlap is 1 − Σ|s − s′|/Σ(|s| + |s′|) over all atoms, and is 1 where their spins are the same. The counts and the mean are over the shells above that have a principal value of 5 MHz or more in HSE06, and the mean is of the changes' sizes, in the principal value whose axis lies nearest to that of HSE06's largest. DD-PBE0 has nearly HSE06's share of exact exchange in this host, so their agreement is little test.", "DD-PBE0": {"overlap_of_the_atoms'_spins": 0.98, "shells_with_the_same_sign_of_a": "7 of 7", "same_strongest_shell": true, "mean_change_in_the_largest_principal_value_percent": 3}, "r²SCAN": {"overlap_of_the_atoms'_spins": 0.9, "shells_with_the_same_sign_of_a": "7 of 7", "same_strongest_shell": true, "mean_change_in_the_largest_principal_value_percent": 17}, "PBEsol": {"overlap_of_the_atoms'_spins": 0.74, "shells_with_the_same_sign_of_a": "7 of 7", "same_strongest_shell": true, "mean_change_in_the_largest_principal_value_percent": 28}}, "host_crystal": {"space_group": "Pca2_1", "primitive_cell_Å": ["0.0000 5.0301 0.0000", "0.0000 0.0000 5.0588", "5.2461 0.0000 0.0000"], "supercell_matrix": [[-2, 1, -1], [1, -2, -1], [-1, -2, 1]], "nearest_image_Å": 12.4}, "run_times": ["a rough start in PBEsol or PBEsol+U, an HSE06 relaxation, and the couplings in HSE06 and then in the three other methods, in VASP (144 atoms): 7,324 s on 16 vCPUs (AMD EPYC)."]}